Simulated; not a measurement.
{"property": "formation energy and charge levels of a defect in a 2D semiconductor or insulator", "host": "monolayer h-BN (honeycomb)", "formula": "BN", "defect": "C on a site of B beside Cl on a site of N", "symbol": "C_B–Cl_N", "series": ["Atoms on a site of B, beside Cl on a site of N, in monolayer h-BN, with what is put in changing", "Monolayers with C on the site of a cation beside Cl on the site of an anion, with the host changing"], "method": "Plane-wave PAW DFT in our DFT code, on a free-standing monolayer that repeats only in its plane, with no symmetry and no vibrations. r²SCAN+rVV10 made 71 rough relaxations in a cell of 50 sites at one k-point, from different sites, remade bonds, random moves and net spins, and from the lowest neutral shapes among 120 relaxations in a learned potential. The search had no starts from the learned potential PET-MAD. In 3,051 other cases its starts gave a neutral form over 0.1 eV (4% of a typical gap) below the other first starts' in 1.0%, and such a form of another defect in 2.4%. That test covered only neutral states. r²SCAN+rVV10 relaxed the lowest few at each charge in the main cell of 162 sites at Γ, and HSE06, which has no dispersion here, relaxed the lowest few of those, and each charge's shape at the next. r²SCAN+rVV10 also tried HSE06's lowest. rev-vdW-DF2 relaxed only r²SCAN+rVV10's lowest, or failing that HSE06's. Each of these three functionals has its own lattice, which is held. Forces were brought under 0.025 eV/Å. The charges from −2 to +2 were tried. The screened hybrid is a single point on HSE06's structure. It is r²SCAN with a share of exact exchange that follows the sheet's calculated screening, from 18% at short range to 100% at long range. Spin–orbit coupling is only in the values that name it, which are single points with any moment along the normal. Each listed charge's lowest state in the main cell was tested by our DFT code's search for lower electronic states. A charged cell is corrected to a lone defect by our own form of the dielectric-slab correction (after Komsa and others, Phys. Rev. X 4, 031044), with r²SCAN+rVV10's static polarisabilities and the far atoms' potentials.", "lab_check_and_known_error": "This kind missed its lab check for levels, sites and ionisation energies, and passed it for the type of doping. The levels were measured by tunnelling in Mo and W dichalcogenides on substrates, while these sheets are free, and are themselves uncertain by 0.1 to 0.35 eV. With spin–orbit shifts added, HSE06's one-electron levels missed 21 measured depths by 0.30 eV on average (14% of the gap, against a mark of 10%), mostly by being shallower, and ordered 87% of clearly different pairs rightly. Its charge transition levels missed 12 by 0.29 eV (15%), the screened hybrid's by 0.27 (14%), and both ordered only 55% rightly. HSE06 had the measured type of doping in 24 of 26 cases, and the site, shape or spin in 10 of 14, some of them measured on thicker crystals, and two hosts' ionisation energies missed by 3% on average. Before doubtful measurements were set aside those were 25 of 29, 10 of 15 and, for three hosts, 6%. No formation energy was checked against a measurement. In r²SCAN+rVV10, and mostly in Mo and W dichalcogenides, a cell about twice as large moved formation energies and levels by 0.02 eV on average (under 1% of the mean energy or gap), though a shallow carrier's can move by 0.2. In that functional VASP repeated 49 formation energies to 0.02 eV on average (0.7% of their mean size), and 99 levels to under 0.01 eV (0.3% of the gap). In 59 cases from across this kind, a search with three times the starts found an HSE06 state that was over 0.1 eV lower (4% of a typical gap) at 10 of 195 charges, by up to 0.85 eV, though at none in a Mo or W dichalcogenide.", "definitions": "A defect counts as named while its guests stay near their sites and no other atom leaves its own by most of a bond. Other defects of the same atoms, such as swaps, weren't searched in full. Charge transition levels are thermodynamic, between the lowest shapes and spins found at each charge, and include the weakly screened energy of charging a sheet in vacuum. Of the band gaps, only the screened hybrid's and G₀W₀'s have that energy too, so a level just beyond another method's edge (a negative depth) can be inside a free sheet's gap. The screened hybrid's depths can be a few tenths of an eV too large, as its gap is mostly wider than G₀W₀'s and lacks spin–orbit coupling. A substrate or a dielectric would narrow the gap, and make donors and acceptors shallower. A carrier spreads over the cell if its mean weight on the outer half of the atoms is over 60% of that on all. A charge that is only such a carrier isn't counted, and a method that doesn't hold a charge has no value for its levels. A defect that is positive at mid-gap acts as a donor, and one that is negative as an acceptor, while a neutral one may still be a deep trap. There two charges are given where a level lies within 0.1 eV, and a neutral defect's spread carrier counts as given up. The screening length is 2π times the in-plane polarisability. One-electron levels are Kohn–Sham eigenvalues above that method's valence band, aligned by the far atoms with no charge correction. They're among the ten bands on either side of the last filled one, less those that spread over the cell. Without spin or spin–orbit coupling each holds two electrons. HSE06's solid reservoirs have r²SCAN+rVV10's cells, which are scaled to its own minimum unless they hold layers, chains or molecules. In a limit that is rich in one of the host's elements, the monolayer sets the other's, and no further compound is considered. A method in which the monolayer is unstable against its elements has no such limits. Heights count from the bent sheet, and nearest atoms are in Å from the defect's middle, with z along the normal. Moments are Hirshfeld's. A small v is a vacancy.", "notes": ["The bottom of this sheet's conduction band is a weakly bound state near the vacuum level, so depths from it are less sure.", "C_B–Cl_N(+1) bends or strains the whole cell, so its energy depends on the cell's size.", "C_B–Cl_N(-1) bends or strains the whole cell, so its energy depends on the cell's size.", "In HSE06 the level to the charge +2 lies well inside the valence band, and isn't listed.", "At the charge -2, r²SCAN+rVV10 didn't hold a further electron at the defect."], "host_values": {"lattice_constants_Å": {"HSE06": [2.495], "r²SCAN+rVV10": [2.499], "rev-vdW-DF2": [2.509]}, "bonds_in_HSE06_Å": {"B–N": [1.44]}, "band_gap_eV": {"HSE06": 5.67, "screened hybrid": 7.72, "r²SCAN+rVV10": 5.21, "rev-vdW-DF2": 4.36, "r²SCAN+rVV10 with spin–orbit coupling": 5.21, "G₀W₀ from r²SCAN, on HSE06's structure": 7.34}, "valence_band_from_the_vacuum_eV": {"HSE06": -6.57, "screened hybrid": -7.85, "r²SCAN+rVV10": -6.04, "rev-vdW-DF2": -5.97, "r²SCAN+rVV10 with spin–orbit coupling": -6.04}, "static_screening_length_in_r²SCAN+rVV10_Å": 8.6, "formation_energy_eV_per_formula_unit": {"HSE06": -2.67, "r²SCAN+rVV10": -2.69, "rev-vdW-DF2": -2.55}}, "formation_energy_when_neutral_eV": {"caution": "Some of these results are doubtful; see the notes after them.", "from graphite, Cl₂ gas, α-B and N₂ gas": {"HSE06": 8.27, "r²SCAN+rVV10": 8.09, "rev-vdW-DF2": 7.85}, "on the two limits": "They are lower bounds, since a guest's own compounds with the host's elements may form first, which can raise them by several eV.", "B-rich, with C from graphite and Cl from Cl₂ gas": {"HSE06": 5.6, "r²SCAN+rVV10": 5.4, "rev-vdW-DF2": 5.3}, "N-rich, with C from graphite and Cl from Cl₂ gas": {"HSE06": 5.6, "r²SCAN+rVV10": 5.4, "rev-vdW-DF2": 5.3}, "notes_on_the_results": {"caution": ["The defect bends or strains the whole cell, so its energies depend on the cell's size, and a substrate would change them."]}}, "energy_to_part_it_into_its_two_neutral_defects_eV": {"HSE06": 0.91, "r²SCAN+rVV10": 0.98, "rev-vdW-DF2": 0.93}, "charge_with_the_Fermi_level_at_mid_gap": {"HSE06": "0", "screened hybrid": "0", "r²SCAN+rVV10": "0", "rev-vdW-DF2": "0"}, "charges_stable_within_the_gap": {"HSE06": [1, 0, -1], "screened hybrid": [1, 0, -1]}, "charge_transition_levels": [{"transition": "(+1/0)", "from_the_vacuum_eV": {"HSE06": -4.34, "screened hybrid": -4.43, "r²SCAN+rVV10": -4.33, "rev-vdW-DF2": -4.45, "r²SCAN+rVV10 with spin–orbit coupling": -4.33}, "above_the_valence_band_eV": {"HSE06": 2.23, "screened hybrid": 3.42, "r²SCAN+rVV10": 1.71, "rev-vdW-DF2": 1.53, "r²SCAN+rVV10 with spin–orbit coupling": 1.71}, "below_the_conduction_band_eV": {"HSE06": 3.44, "screened hybrid": 4.3, "r²SCAN+rVV10": 3.49, "rev-vdW-DF2": 2.83, "r²SCAN+rVV10 with spin–orbit coupling": 3.49}}, {"transition": "(0/-1)", "from_the_vacuum_eV": {"HSE06": -1.76, "screened hybrid": -1.67, "r²SCAN+rVV10": -1.74, "rev-vdW-DF2": -2.16, "r²SCAN+rVV10 with spin–orbit coupling": -1.74}, "above_the_valence_band_eV": {"HSE06": 4.81, "screened hybrid": 6.17, "r²SCAN+rVV10": 4.3, "rev-vdW-DF2": 3.81, "r²SCAN+rVV10 with spin–orbit coupling": 4.3}, "below_the_conduction_band_eV": {"HSE06": 0.86, "screened hybrid": 1.55, "r²SCAN+rVV10": 0.91, "rev-vdW-DF2": 0.55, "r²SCAN+rVV10 with spin–orbit coupling": 0.91}}], "agreement_of_the_methods": "HSE06, r²SCAN+rVV10 and rev-vdW-DF2 agree on the sign of the formation energy from the elements, and span 0.42 eV, or 5% of the largest. HSE06, screened hybrid, r²SCAN+rVV10 and rev-vdW-DF2 agree on its charge at mid-gap. From the vacuum, the 4 functionals' (+1/0) levels span 0.12 eV, or 2% of HSE06's gap. From the vacuum, the 4 functionals' (0/-1) levels span 0.49 eV, or 9% of HSE06's gap.", "states": [{"charge": 1, "method": "HSE06", "net_spin_μB": 0, "structure": "One C lies 0.09 Å along the normal and 0.13 Å sideways from a site of B, with 2 N at 1.34 and 1.38 Å. One Cl lies 2.08 Å along the normal and 0.60 Å sideways from a site of N, with 1 B at 1.79 Å. From it, that site's other neighbours are 1 B at 2.98 Å. The two sites are 1.44 Å apart. The sheet bends by 0.6 Å across the cell. The C and the Cl are 3.06 Å apart.", "Bader_charges_e": ["C +0.87", "Cl -0.72"], "one_electron_levels_in_the_gap_eV": {"HSE06": ["3.43: empty, 38% on C, 33% on B, 27% on N", "4.46: empty, 58% on B, 21% on C, 16% on N", "5.21: empty, 67% on B, 21% on N, 7% on Cl, 5% on C", "5.37: empty, 69% on B, 23% on N, 5% on C", "5.64: empty, 73% on B, 26% on N"], "r²SCAN+rVV10 with spin–orbit coupling": ["2.61 (×2): empty", "3.54 (×2): empty", "4.45 (×2): empty", "4.63 (×2): empty", "4.90 (×2): empty", "5.06 (×2): empty", "5.20 (×2): empty"]}, "charge_correction_eV": 0.85, "nearest_atoms": ["C -0.24 -1.03 -0.07", "Cl 0.37 0.68 -2.53", "N 0.97 -1.68 -0.14", "N -1.34 -1.80 -0.02", "B -1.37 0.95 -0.13", "B 1.33 1.21 -1.11", "N -1.28 2.38 -0.18", "B -2.65 -1.12 0.00", "B 1.06 -3.20 -0.09", "B 2.31 -1.01 -0.32", "N -2.60 0.30 -0.04", "B -1.38 -3.27 -0.02", "N 2.39 0.39 -0.61", "N 1.18 2.54 -0.62", "N -0.14 -3.96 -0.04", "B -0.07 3.20 -0.36"], "next_states_found": [{"higher_by_eV": {"HSE06": 0.2}, "net_spin_μB": 0, "structure": "One C lies 0.22 Å along the normal from a site of B, with 2 N at 1.36 Å. One Cl lies 1.65 Å along the normal and 0.34 Å sideways from a site of N, with 2 B at 1.97 Å. The two sites are 1.44 Å apart. The sheet bends by 0.5 Å across the cell. The C and the Cl are 2.77 Å apart."}]}, {"charge": 0, "method": "HSE06", "net_spin_μB": 1, "structure": "One C lies 0.10 Å along the normal and 0.30 Å sideways from a site of B, with 2 N at 1.41 and 1.49 Å and 1 B at 1.88 Å. One Cl lies 2.19 Å along the normal and 0.75 Å sideways from a site of N, with 1 B at 1.78 Å. From it, that site's other neighbours are 1 B at 3.13 Å. The two sites are 1.44 Å apart. The sheet bends by 0.6 Å across the cell. The C and the Cl are 3.17 Å apart.", "largest_moments_μB": ["C 0.50", "B 0.10", "N 0.08", "N 0.06", "B 0.05"], "Bader_charges_e": ["C +0.30", "Cl -0.74"], "one_electron_levels_in_the_gap_eV": {"HSE06": ["2.44: up, filled, 41% on C, 31% on N, 27% on B", "5.63: up, empty, 66% on B, 21% on N, 10% on Cl", "4.51: down, empty, 44% on B, 33% on C, 20% on N"], "r²SCAN+rVV10 with spin–orbit coupling": ["2.29: filled", "3.80: empty", "4.86: empty", "4.93: empty", "5.16: empty"]}, "nearest_atoms": ["C -0.35 -0.94 -0.05", "Cl 0.49 0.66 -2.66", "N 0.94 -1.67 -0.13", "B -1.28 0.69 -0.08", "N -1.42 -1.84 0.03", "B 1.35 1.15 -1.18", "N -1.26 2.22 -0.16", "B 1.02 -3.18 -0.06", "B -2.70 -1.21 0.06", "B 2.26 -1.07 -0.33", "B -1.41 -3.29 0.03", "N -2.62 0.20 0.02", "N 2.39 0.33 -0.64", "N 1.18 2.47 -0.67", "B -0.09 3.08 -0.36", "N -0.17 -3.99 0.00"]}, {"charge": -1, "method": "HSE06", "net_spin_μB": 0, "structure": "One C lies 0.14 Å along the normal and 0.40 Å sideways from a site of B, with 2 N at 1.45 and 1.55 Å and 1 B at 1.64 Å. One Cl lies 2.33 Å along the normal and 0.95 Å sideways from a site of N, with 1 B at 1.79 Å. From it, that site's other neighbours are 1 B at 3.36 Å. The two sites are 1.44 Å apart. The sheet bends by 0.6 Å across the cell. The C and the Cl are 3.40 Å apart.", "Bader_charges_e": ["C -0.23", "Cl -0.76"], "one_electron_levels_in_the_gap_eV": {"HSE06": ["0.04: filled, 80% on N, 15% on B", "0.49: filled, 85% on N, 14% on B", "3.82: filled, 39% on C, 36% on B, 22% on N"], "r²SCAN+rVV10 with spin–orbit coupling": ["0.07 (×2): filled", "0.50 (×2): filled", "3.63 (×2): filled"]}, "charge_correction_eV": 0.96, "nearest_atoms": ["C -0.43 -0.90 -0.01", "Cl 0.62 0.69 -2.83", "B -1.24 0.52 -0.03", "N 0.90 -1.71 -0.08", "N -1.48 -1.90 -0.04", "B 1.29 1.08 -1.21", "N -1.29 2.15 -0.09", "B 0.96 -3.20 -0.02", "B -2.76 -1.28 -0.02", "B 2.20 -1.13 -0.31", "B -1.46 -3.32 -0.01", "N -2.67 0.12 -0.02", "N 2.34 0.26 -0.66", "N 1.12 2.40 -0.67", "B -0.15 2.99 -0.32", "N -0.22 -4.04 0.02"], "next_states_found": [{"higher_by_eV": {"HSE06": 0.06}, "net_spin_μB": 0, "structure": "One C lies 0.59 Å along the normal and 0.10 Å sideways from a site of B, with 2 N at 1.38 Å. One Cl lies 2.33 Å along the normal and 0.94 Å sideways from a site of N, with 1 B at 2.00 Å. From it, that site's other neighbours are 1 B at 3.02 Å. Around a taken site of N, B–B has closed from 2.50 to 1.96 Å. The two sites are 1.44 Å apart. The sheet bends by 0.4 Å across the cell. The C and the Cl are 3.83 Å apart."}]}], "lowest_neutral_shapes_of_the_search": [{"method": "r²SCAN+rVV10, roughly, in the small cell", "above_the_lowest_eV": 0.0, "net_spin_μB": 1, "structure": "One C lies 0.11 Å along the normal and 0.27 Å sideways from a site of B, with 2 N at 1.41 and 1.50 Å. One Cl lies 2.16 Å along the normal and 0.79 Å sideways from a site of N, with 1 B at 1.79 Å. From it, that site's other neighbours are 1 B at 3.10 Å. The two sites are 1.44 Å apart. The sheet bends by 0.5 Å across the cell. The C and the Cl are 3.15 Å apart."}, {"method": "r²SCAN+rVV10, roughly, in the small cell", "above_the_lowest_eV": 0.6, "net_spin_μB": 1, "structure": "One C lies 0.53 Å along the normal and 0.20 Å sideways from a site of B, with 2 N at 1.40 Å and 1 Cl at 1.82 Å. One Cl lies 2.29 Å along the normal and 0.36 Å sideways from a site of B, with 1 C at 1.82 Å. A site of N is empty, and around it B–B is 2.06 Å, against 2.50 Å in the perfect sheet. The two sites are 1.45 Å apart. The sheet bends by 0.2 Å across the cell. The C and the Cl are 1.81 Å apart."}], "run_times": ["r²SCAN+rVV10 single point in our DFT code (50 atoms): 9 s on 4 vCPUs (AMD EPYC).", "r²SCAN+rVV10 rough relaxations of the search, up to eight in turn, in our DFT code, 15 runs (50 atoms): 76 to 3,611 s each on 4 vCPUs (AMD EPYC 9755).", "relaxations with a learned potential, and not DFT (50 atoms): 11 s on one shared H100.", "r²SCAN+rVV10 single point in our DFT code, 6 runs (162 atoms): 28 to 126 s each on 16 vCPUs (AMD EPYC, AMD EPYC 9755, Intel Xeon 6975P-C).", "r²SCAN+rVV10 relaxation in our DFT code, 9 runs (162 atoms): 184 to 2,150 s each on 16 vCPUs (AMD EPYC 9755, Intel Xeon 6975P-C, Intel Xeon Platinum 8488C).", "HSE06 single point in our DFT code (162 atoms): 16 s on one H200.", "HSE06 relaxation in our DFT code, 12 runs (162 atoms): 17 to 40 s each on one H100.", "HSE06 search for a lower electronic state in our DFT code, 5 runs (162 atoms): 29 to 42 s each on one H100.", "r²SCAN+rVV10 search for a lower electronic state in our DFT code, 5 runs (162 atoms): 240 to 341 s each on 16 vCPUs (AMD EPYC 9755, Intel Xeon 6975P-C).", "screened hybrid single point in our DFT code (162 atoms): 33 s on one H200.", "screened hybrid single point with a search for a lower electronic state in our DFT code, 4 runs (162 atoms): 48 to 95 s each on one H100.", "rev-vdW-DF2 single point in our DFT code (162 atoms): 27 s on 16 vCPUs (AMD EPYC).", "rev-vdW-DF2 relaxation with a search for a lower electronic state in our DFT code, 4 runs (162 atoms): 215 to 432 s each on 16 vCPUs (AMD EPYC 9755, Intel Xeon 6975P-C).", "r²SCAN+rVV10 spin–orbit single point in our DFT code (162 atoms): 14 s on one H200.", "r²SCAN+rVV10 spin–orbit single point with a search for a lower electronic state in our DFT code, 4 runs (162 atoms): 11 to 25 s each on one H100."]}